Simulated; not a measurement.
{"material": "amorphous La₁O₁.₀₉N₀.₂₇ on 4H-SiC", "family": "amorphous insulators on GaN and silicon carbide", "design": {"channel": "4H-SiC", "host": "La", "guest": null, "share": 0.5, "nitrogen": 0.2}, "what": "one periodic stack of amorphous La₁O₁.₀₉N₀.₂₇ and 4H-SiC(0001), with two interfaces", "formula": "La36C120H24N12O48Si120", "method": "Quenched from the melt with the learned potential PET-MAD, and partly relaxed in r²SCAN with the channel's inner planes held. The barriers use this stack's line-up, HSE06 edges for the channel, and dielectric-dependent PBE0 edges for the vibrating glass. The channel is two mirrored halves, whose backs are capped with hydrogen and face each other across a gap.", "check_against_measurements": {"summary": "Barriers for holes were compared with 18 photoemission values from three groups, mostly of simple oxides on GaN. A change of insulator within one group's values was 0.63 eV off, against 1.03 eV for predicting no change, but among the metal oxides alone it was hardly better than predicting no change. Barriers for electrons failed the same check (1.6 eV off, no better than no change), and oxynitrides, the interface's own dipole and the other properties are unchecked.", "properties": {"barrier for holes": {"bar": "missed, with an error in a change of 0.63 eV, where 0.5 was allowed and predicting no change gives 1.03", "least_change_taken_as_resolved": "0.65 eV"}}, "failed": {"barrier for electrons": "an error in a change of 1.63 eV, against a bar of 0.50 and 1.60 for predicting no change"}}, "known_limit": "Against 12 measured cases on GaN and SiC, ten of this method's conduction edges were within about 0.8 eV, as often high as low. MgO's was about 3 eV too low, and that of an oxide of Al and Ti 1.5 eV too high. So a change in the barrier for electrons between insulators was no better than predicting none.", "caveats": ["By our own rule, a cell is partly crystallised if its cations' strongest Bragg peak is over half a perfect crystal's. Glassy ones have 0.15 to 0.4 of it, and some lie between.", "The hybrid's gaps of these glasses can miss those of real films by about 2 eV either way. Silica's is 9.9 eV against a measured 8.9 (Afanas'ev and Stesmans, 2000), and MgO's barriers on GaN are 2.3 eV for holes and 0.1 for electrons, against a measured 1.2 and 2.8 (Supardan and colleagues, 2019)."], "quench_ps": 13.8, "partly_crystallised": false, "strongest_bragg_peak_of_the_cations": 0.395, "barriers_ev": {"electrons": -1.035, "holes": 1.106}, "r2scan_gap_at_one_k_point_ev": 1.089, "largest_force_left_ev_angstrom": 0.05, "structure_from_learned_potential": {"lattice_angstrom": [[9.228, 5.328, 0.0], [-9.228, 5.328, 0.0], [0.0, 0.0, 47.858]], "sites_fractional": [["Si", 0.0093, 0.5068, 0.5726], ["Si", 0.1696, 0.8405, 0.5736], ["Si", 0.0004, 0.0093, 0.5744], ["Si", 0.1677, 0.3388, 0.572], ["Si", 0.3439, 0.6671, 0.5715], ["Si", 0.3301, 0.172, 0.5735], ["Si", 0.4991, 0.4978, 0.5726], ["Si", 0.6704, 0.8372, 0.5727], ["Si", 0.5023, 0.0003, 0.5727], ["Si", 0.658, 0.3284, 0.5722], ["Si", 0.8305, 0.6631, 0.5747], ["Si", 0.8365, 0.1785, 0.5729], ["C", 0.1746, 0.6743, 0.5602], ["C", 0.3354, 0.0051, 0.5604], ["C", 0.1653, 0.1696, 0.5595], ["C", 0.3356, 0.4999, 0.5583], ["C", 0.5045, 0.8365, 0.5589], ["C", 0.4971, 0.333, 0.5588], ["C", 0.6677, 0.6674, 0.5602], ["C", 0.8349, 0.0072, 0.5603], ["C", 0.6659, 0.1674, 0.5592], ["C", 0.8336, 0.4984, 0.561], ["C", 0.9983, 0.8357, 0.5616], ["C", 0.0026, 0.3394, 0.5588], ["Si", 0.1681, 0.6682, 0.5203], ["Si", 0.3336, 0.001, 0.5205], ["Si", 0.1663, 0.1669, 0.5202], ["Si", 0.3337, 0.4997, 0.5196], ["Si", 0.5009, 0.834, 0.5198], ["Si", 0.4991, 0.333, 0.5198], ["Si", 0.667, 0.6667, 0.5205], ["Si", 0.8338, 0.0015, 0.5205], ["Si", 0.6664, 0.1666, 0.52], ["Si", 0.8332, 0.4997, 0.5207], ["Si", 0.9993, 0.8338, 0.521], ["Si", 0.0002, 0.3342, 0.5198], ["C", 0.1667, 0.5, 0.507], ["C", 0.3333, 0.8333, 0.507], ["C", 0.1667, 1.0, 0.507], ["C", 0.3333, 0.3333, 0.507], ["C", 0.5, 0.6667, 0.507], ["C", 0.5, 0.1667, 0.507], ["C", 0.6667, 0.5, 0.507], ["C", 0.8333, 0.8333, 0.507], ["C", 0.6667, 1.0, 0.507], ["C", 0.8333, 0.3333, 0.507], ["C", 0.0, 0.6667, 0.507], ["C", 0.0, 0.1667, 0.507], ["Si", 0.1667, 0.5, 0.4674], ["Si", 0.3333, 0.8333, 0.4674], ["Si", 0.1667, 1.0, 0.4674], ["Si", 0.3333, 0.3333, 0.4674], ["Si", 0.5, 0.6667, 0.4674], ["Si", 0.5, 0.1667, 0.4674], ["Si", 0.6667, 0.5, 0.4674], ["Si", 0.8333, 0.8333, 0.4674], ["Si", 0.6667, 1.0, 0.4674], ["Si", 0.8333, 0.3333, 0.4674], ["Si", 0.0, 0.6667, 0.4674], ["Si", 0.0, 0.1667, 0.4674], ["C", 0.1667, 0.6667, 0.4542], ["C", 0.3333, 0.0, 0.4542], ["C", 0.1667, 0.1667, 0.4542], ["C", 0.3333, 0.5, 0.4542], ["C", 0.5, 0.8333, 0.4542], ["C", 0.5, 0.3333, 0.4542], ["C", 0.6667, 0.6667, 0.4542], ["C", 0.8333, 0.0, 0.4542], ["C", 0.6667, 0.1667, 0.4542], ["C", 0.8333, 0.5, 0.4542], ["C", 0.0, 0.8333, 0.4542], ["C", 0.0, 0.3333, 0.4542], ["Si", 0.1667, 0.6667, 0.4148], ["Si", 0.3333, 0.0, 0.4148], ["Si", 0.1667, 0.1667, 0.4148], ["Si", 0.3333, 0.5, 0.4148], ["Si", 0.5, 0.8333, 0.4148], ["Si", 0.5, 0.3333, 0.4148], ["Si", 0.6667, 0.6667, 0.4148], ["Si", 0.8333, 0.0, 0.4148], ["Si", 0.6667, 0.1667, 0.4148], ["Si", 0.8333, 0.5, 0.4148], ["Si", 0.0, 0.8333, 0.4148], ["Si", 0.0, 0.3333, 0.4148], ["C", 1.0, 0.5, 0.4017], ["C", 0.1667, 0.8333, 0.4017], ["C", 0.0, 0.0, 0.4017], ["C", 0.1667, 0.3333, 0.4017], ["C", 0.3333, 0.6667, 0.4017], ["C", 0.3333, 0.1667, 0.4017], ["C", 0.5, 0.5, 0.4017], ["C", 0.6667, 0.8333, 0.4017], ["C", 0.5, 1.0, 0.4017], ["C", 0.6667, 0.3333, 0.4017], ["C", 0.8333, 0.6667, 0.4017], ["C", 0.8333, 0.1667, 0.4017], ["Si", 1.0, 0.5, 0.3622], ["Si", 0.1667, 0.8333, 0.3622], ["Si", 0.0, 0.0, 0.3622], ["Si", 0.1667, 0.3333, 0.3622], ["Si", 0.3333, 0.6667, 0.3622], ["Si", 0.3333, 0.1667, 0.3622], ["Si", 0.5, 0.5, 0.3622], ["Si", 0.6667, 0.8333, 0.3622], ["Si", 0.5, 1.0, 0.3622], ["Si", 0.6667, 0.3333, 0.3622], ["Si", 0.8333, 0.6667, 0.3622], ["Si", 0.8333, 0.1667, 0.3622], ["C", 0.1667, 0.6667, 0.349], ["C", 0.3333, 0.0, 0.349], ["C", 0.1667, 0.1667, 0.349], ["C", 0.3333, 0.5, 0.349], ["C", 0.5, 0.8333, 0.349], ["C", 0.5, 0.3333, 0.349], ["C", 0.6667, 0.6667, 0.349], ["C", 0.8333, 0.0, 0.349], ["C", 0.6667, 0.1667, 0.349], ["C", 0.8333, 0.5, 0.349], ["C", 0.0, 0.8333, 0.349], ["C", 0.0, 0.3333, 0.349], ["H", 0.1667, 0.6667, 0.3266], ["H", 0.3333, 0.0, 0.3266], ["H", 0.1667, 0.1667, 0.3266], ["H", 0.3333, 0.5, 0.3266], ["H", 0.5, 0.8333, 0.3266], ["H", 0.5, 0.3333, 0.3266], ["H", 0.6667, 0.6667, 0.3266], ["H", 0.8333, 0.0, 0.3266], ["H", 0.6667, 0.1667, 0.3266], ["H", 0.8333, 0.5, 0.3266], ["H", 0.0, 0.8333, 0.3266], ["H", 0.0, 0.3333, 0.3266], ["Si", 0.0001, 0.493, 0.9975], ["Si", 0.1634, 0.8303, 0.9995], ["Si", 0.9959, 0.0034, 0.996], ["Si", 0.1702, 0.3366, 0.9985], ["Si", 0.3351, 0.6667, 0.0101], ["Si", 0.3353, 0.1681, 0.9982], ["Si", 0.5057, 0.5063, 0.0001], ["Si", 0.6612, 0.8313, 0.0011], ["Si", 0.4905, 0.9914, 0.9994], ["Si", 0.6674, 0.337, 0.9988], ["Si", 0.8334, 0.6677, 0.9994], ["Si", 0.8217, 0.1593, 0.9975], ["C", 0.1649, 0.6641, 0.0131], ["C", 0.3288, 0.9983, 0.0125], ["C", 0.1674, 0.168, 0.0111], ["C", 0.3351, 0.4991, 0.014], ["C", 0.4993, 0.835, 0.0155], ["C", 0.5002, 0.3353, 0.0123], ["C", 0.6689, 0.6685, 0.014], ["C", 0.8301, 0.9988, 0.0125], ["C", 0.6585, 0.1642, 0.0121], ["C", 0.8363, 0.5005, 0.0121], ["C", 0.9998, 0.836, 0.0118], ["C", 0.9979, 0.3281, 0.0117], ["Si", 0.1651, 0.6661, 0.0533], ["Si", 0.3325, 0.0005, 0.0522], ["Si", 0.166, 0.1663, 0.0514], ["Si", 0.3334, 0.4985, 0.0537], ["Si", 0.501, 0.835, 0.0543], ["Si", 0.5003, 0.3334, 0.0521], ["Si", 0.6679, 0.667, 0.0528], ["Si", 0.8338, 0.0003, 0.0518], ["Si", 0.6653, 0.1665, 0.0518], ["Si", 0.8338, 0.4996, 0.0519], ["Si", 0.9999, 0.8347, 0.0517], ["Si", 0.9989, 0.3315, 0.0515], ["C", 0.1667, 0.5, 0.0657], ["C", 0.3333, 0.8333, 0.0657], ["C", 0.1667, 1.0, 0.0657], ["C", 0.3333, 0.3333, 0.0657], ["C", 0.5, 0.6667, 0.0657], ["C", 0.5, 0.1667, 0.0657], ["C", 0.6667, 0.5, 0.0657], ["C", 0.8333, 0.8333, 0.0657], ["C", 0.6667, 1.0, 0.0657], ["C", 0.8333, 0.3333, 0.0657], ["C", 0.0, 0.6667, 0.0657], ["C", 0.0, 0.1667, 0.0657], ["Si", 0.1667, 0.5, 0.1052], ["Si", 0.3333, 0.8333, 0.1052], ["Si", 0.1667, 1.0, 0.1052], ["Si", 0.3333, 0.3333, 0.1052], ["Si", 0.5, 0.6667, 0.1052], ["Si", 0.5, 0.1667, 0.1052], ["Si", 0.6667, 0.5, 0.1052], ["Si", 0.8333, 0.8333, 0.1052], ["Si", 0.6667, 1.0, 0.1052], ["Si", 0.8333, 0.3333, 0.1052], ["Si", 0.0, 0.6667, 0.1052], ["Si", 0.0, 0.1667, 0.1052], ["C", 0.1667, 0.6667, 0.1184], ["C", 0.3333, 0.0, 0.1184], ["C", 0.1667, 0.1667, 0.1184], ["C", 0.3333, 0.5, 0.1184], ["C", 0.5, 0.8333, 0.1184], ["C", 0.5, 0.3333, 0.1184], ["C", 0.6667, 0.6667, 0.1184], ["C", 0.8333, 0.0, 0.1184], ["C", 0.6667, 0.1667, 0.1184], ["C", 0.8333, 0.5, 0.1184], ["C", 0.0, 0.8333, 0.1184], ["C", 0.0, 0.3333, 0.1184], ["Si", 0.1667, 0.6667, 0.1578], ["Si", 0.3333, 0.0, 0.1578], ["Si", 0.1667, 0.1667, 0.1578], ["Si", 0.3333, 0.5, 0.1578], ["Si", 0.5, 0.8333, 0.1578], ["Si", 0.5, 0.3333, 0.1578], ["Si", 0.6667, 0.6667, 0.1578], ["Si", 0.8333, 0.0, 0.1578], ["Si", 0.6667, 0.1667, 0.1578], ["Si", 0.8333, 0.5, 0.1578], ["Si", 0.0, 0.8333, 0.1578], ["Si", 0.0, 0.3333, 0.1578], ["C", 1.0, 0.5, 0.1709], ["C", 0.1667, 0.8333, 0.1709], ["C", 0.0, 0.0, 0.1709], ["C", 0.1667, 0.3333, 0.1709], ["C", 0.3333, 0.6667, 0.1709], ["C", 0.3333, 0.1667, 0.1709], ["C", 0.5, 0.5, 0.1709], ["C", 0.6667, 0.8333, 0.1709], ["C", 0.5, 1.0, 0.1709], ["C", 0.6667, 0.3333, 0.1709], ["C", 0.8333, 0.6667, 0.1709], ["C", 0.8333, 0.1667, 0.1709], ["Si", 1.0, 0.5, 0.2104], ["Si", 0.1667, 0.8333, 0.2104], ["Si", 0.0, 0.0, 0.2104], ["Si", 0.1667, 0.3333, 0.2104], ["Si", 0.3333, 0.6667, 0.2104], ["Si", 0.3333, 0.1667, 0.2104], ["Si", 0.5, 0.5, 0.2104], ["Si", 0.6667, 0.8333, 0.2104], ["Si", 0.5, 1.0, 0.2104], ["Si", 0.6667, 0.3333, 0.2104], ["Si", 0.8333, 0.6667, 0.2104], ["Si", 0.8333, 0.1667, 0.2104], ["C", 0.1667, 0.6667, 0.2236], ["C", 0.3333, 0.0, 0.2236], ["C", 0.1667, 0.1667, 0.2236], ["C", 0.3333, 0.5, 0.2236], ["C", 0.5, 0.8333, 0.2236], ["C", 0.5, 0.3333, 0.2236], ["C", 0.6667, 0.6667, 0.2236], ["C", 0.8333, 0.0, 0.2236], ["C", 0.6667, 0.1667, 0.2236], ["C", 0.8333, 0.5, 0.2236], ["C", 0.0, 0.8333, 0.2236], ["C", 0.0, 0.3333, 0.2236], ["H", 0.1667, 0.6667, 0.246], ["H", 0.3333, 0.0, 0.246], ["H", 0.1667, 0.1667, 0.246], ["H", 0.3333, 0.5, 0.246], ["H", 0.5, 0.8333, 0.246], ["H", 0.5, 0.3333, 0.246], ["H", 0.6667, 0.6667, 0.246], ["H", 0.8333, 0.0, 0.246], ["H", 0.6667, 0.1667, 0.246], ["H", 0.8333, 0.5, 0.246], ["H", 0.0, 0.8333, 0.246], ["H", 0.0, 0.3333, 0.246], ["O", 0.6539, 0.0851, 0.782], ["O", 0.3103, 0.7343, 0.8503], ["O", 0.1739, 0.8503, 0.6083], ["La", 0.3286, 0.1778, 0.8683], ["N", 0.3422, 0.4942, 0.6772], ["O", 0.8234, 0.3003, 0.9082], ["O", 0.957, 0.7716, 0.9086], ["La", 0.4509, 0.1233, 0.6374], ["O", 0.3215, 0.1789, 0.6077], ["La", 0.4332, 0.4253, 0.7143], ["N", 0.4293, 0.5989, 0.9001], ["O", 0.4633, 0.9564, 0.9659], ["La", 0.9201, 0.2457, 0.7911], ["La", 0.54, 0.6468, 0.6387], ["O", 0.4512, 0.722, 0.7843], ["O", 0.4475, 0.0213, 0.7166], ["N", 0.302, 0.9597, 0.8938], ["O", 0.1634, 0.808, 0.9653], ["N", 0.99, 0.0097, 0.9602], ["O", 0.7309, 0.9474, 0.8996], ["O", 0.0311, 0.5227, 0.6068], ["N", 0.143, 0.0298, 0.6726], ["O", 0.8383, 0.2046, 0.6067], ["La", 0.8289, 0.4269, 0.6338], ["La", 0.1646, 0.975, 0.9343], ["La", 0.4882, 0.7988, 0.7044], ["O", 0.8287, 0.6678, 0.9654], ["O", 0.5833, 0.6545, 0.726], ["O", 0.1987, 0.3648, 0.9644], ["O", 0.6242, 0.8161, 0.9684], ["N", 0.0247, 0.4987, 0.9621], ["La", 0.7269, 0.0292, 0.6392], ["La", 0.0927, 0.482, 0.6974], ["N", 0.0613, 0.6574, 0.6716], ["O", 0.3099, 0.9295, 0.7814], ["O", 0.6748, 0.8399, 0.6069], ["La", 0.2558, 0.6521, 0.9466], ["La", 0.4744, 0.8632, 0.8878], ["La", 0.1176, 0.9865, 0.7828], ["La", 0.5995, 0.5762, 0.871], ["O", 0.0011, 0.0251, 0.6088], ["La", 0.4008, 0.4733, 0.7947], ["O", 0.3924, 0.4335, 0.8415], ["N", 0.5488, 0.3451, 0.8901], ["La", 0.7083, 0.2113, 0.7072], ["O", 0.9262, 0.263, 0.8371], ["N", 0.1945, 0.2466, 0.8963], ["O", 0.3702, 0.6614, 0.6051], ["La", 0.4724, 0.907, 0.8167], ["O", 0.9884, 0.682, 0.7786], ["N", 0.7952, 0.1483, 0.9626], ["O", 0.3458, 0.1688, 0.9636], ["O", 0.2507, 0.6906, 0.7244], ["La", 0.1865, 0.8767, 0.7036], ["O", 0.8246, 0.647, 0.6093], ["La", 0.8505, 0.6994, 0.8169], ["O", 0.4751, 0.8412, 0.6589], ["La", 0.1046, 0.7622, 0.8719], ["La", 0.1784, 0.2557, 0.6444], ["O", 0.1298, 0.5962, 0.9047], ["O", 0.6795, 0.6181, 0.7796], ["O", 0.7169, 0.9866, 0.7224], ["O", 0.6708, 0.3494, 0.9643], ["O", 0.9772, 0.2295, 0.678], ["La", 0.2365, 0.7082, 0.6344], ["La", 0.8195, 0.5923, 0.7417], ["La", 0.9894, 0.2419, 0.9355], ["N", 0.6756, 0.2187, 0.6613], ["La", 0.8789, 0.536, 0.9324], ["La", 0.9341, 0.012, 0.7008], ["La", 0.7409, 0.3051, 0.8651], ["La", 0.4012, 0.3775, 0.9312], ["O", 0.6321, 0.3097, 0.6063], ["O", 0.1678, 0.4371, 0.7849], ["O", 0.5075, 0.5233, 0.9667], ["La", 0.7756, 0.8265, 0.9367], ["O", 0.0013, 0.8706, 0.7326], ["O", 0.4972, 0.488, 0.6065], ["O", 0.7881, 0.8619, 0.6652], ["O", 0.9154, 0.0273, 0.7854], ["O", 0.3305, 0.2326, 0.7723], ["La", 0.2222, 0.4706, 0.8728], ["La", 0.835, 0.019, 0.8577], ["O", 0.7092, 0.7868, 0.8388], ["O", 0.9139, 0.4275, 0.7322], ["La", 0.4881, 0.1422, 0.7597], ["O", 0.8302, 0.5558, 0.8532], ["La", 0.6083, 0.1499, 0.9381], ["O", 0.6077, 0.3595, 0.7273], ["O", 0.1668, 0.349, 0.6055], ["La", 0.9792, 0.8473, 0.6387], ["O", 0.0753, 0.9147, 0.83], ["La", 0.6868, 0.8494, 0.7653], ["N", 0.6168, 0.0386, 0.8533], ["O", 0.507, 0.9961, 0.6072], ["La", 0.1967, 0.6622, 0.7712]]}, "structure_after_r2scan": {"lattice_angstrom": [[9.228, 5.328, 0.0], [-9.228, 5.328, 0.0], [0.0, 0.0, 47.858]], "sites_fractional": [["Si", 0.0087, 0.5047, 0.5721], ["Si", 0.1699, 0.8385, 0.5729], ["Si", 0.9998, 0.0073, 0.574], ["Si", 0.1671, 0.3367, 0.5723], ["Si", 0.3437, 0.6646, 0.5711], ["Si", 0.3307, 0.1691, 0.573], ["Si", 0.4977, 0.4949, 0.5723], ["Si", 0.6698, 0.8347, 0.5724], ["Si", 0.5025, 0.9977, 0.5723], ["Si", 0.6584, 0.3266, 0.5722], ["Si", 0.8286, 0.6593, 0.5744], ["Si", 0.836, 0.1763, 0.5724], ["C", 0.1744, 0.6724, 0.56], ["C", 0.3358, 0.003, 0.5602], ["C", 0.1656, 0.1679, 0.5596], ["C", 0.3345, 0.4973, 0.5582], ["C", 0.5042, 0.8341, 0.5588], ["C", 0.4976, 0.3312, 0.5588], ["C", 0.6668, 0.6651, 0.5602], ["C", 0.8344, 0.005, 0.5602], ["C", 0.6657, 0.1656, 0.5591], ["C", 0.8333, 0.4965, 0.5608], ["C", 0.9975, 0.8336, 0.5618], ["C", 0.0027, 0.3374, 0.5587], ["Si", 0.1684, 0.6679, 0.5202], ["Si", 0.3339, 0.0007, 0.5203], ["Si", 0.1663, 0.1668, 0.5202], ["Si", 0.3334, 0.4991, 0.5196], ["Si", 0.5009, 0.8336, 0.5197], ["Si", 0.4992, 0.3326, 0.5198], ["Si", 0.6667, 0.6662, 0.5204], ["Si", 0.8336, 0.0012, 0.5204], ["Si", 0.6663, 0.1663, 0.5199], ["Si", 0.833, 0.499, 0.5206], ["Si", 0.9991, 0.8333, 0.521], ["Si", 0.0003, 0.3339, 0.5198], ["C", 0.1667, 0.5, 0.507], ["C", 0.3333, 0.8333, 0.507], ["C", 0.1667, 1.0, 0.507], ["C", 0.3333, 0.3333, 0.507], ["C", 0.5, 0.6667, 0.507], ["C", 0.5, 0.1667, 0.507], ["C", 0.6667, 0.5, 0.507], ["C", 0.8333, 0.8333, 0.507], ["C", 0.6667, 1.0, 0.507], ["C", 0.8333, 0.3333, 0.507], ["C", 0.0, 0.6667, 0.507], ["C", 0.0, 0.1667, 0.507], ["Si", 0.1667, 0.5, 0.4674], ["Si", 0.3333, 0.8333, 0.4674], ["Si", 0.1667, 1.0, 0.4674], ["Si", 0.3333, 0.3333, 0.4674], ["Si", 0.5, 0.6667, 0.4674], ["Si", 0.5, 0.1667, 0.4674], ["Si", 0.6667, 0.5, 0.4674], ["Si", 0.8333, 0.8333, 0.4674], ["Si", 0.6667, 1.0, 0.4674], ["Si", 0.8333, 0.3333, 0.4674], ["Si", 0.0, 0.6667, 0.4674], ["Si", 0.0, 0.1667, 0.4674], ["C", 0.1667, 0.6667, 0.4542], ["C", 0.3333, 0.0, 0.4542], ["C", 0.1667, 0.1667, 0.4542], ["C", 0.3333, 0.5, 0.4542], ["C", 0.5, 0.8333, 0.4542], ["C", 0.5, 0.3333, 0.4542], ["C", 0.6667, 0.6667, 0.4542], ["C", 0.8333, 0.0, 0.4542], ["C", 0.6667, 0.1667, 0.4542], ["C", 0.8333, 0.5, 0.4542], ["C", 0.0, 0.8333, 0.4542], ["C", 0.0, 0.3333, 0.4542], ["Si", 0.1667, 0.6667, 0.4148], ["Si", 0.3333, 0.0, 0.4148], ["Si", 0.1667, 0.1667, 0.4148], ["Si", 0.3333, 0.5, 0.4148], ["Si", 0.5, 0.8333, 0.4148], ["Si", 0.5, 0.3333, 0.4148], ["Si", 0.6667, 0.6667, 0.4148], ["Si", 0.8333, 0.0, 0.4148], ["Si", 0.6667, 0.1667, 0.4148], ["Si", 0.8333, 0.5, 0.4148], ["Si", 0.0, 0.8333, 0.4148], ["Si", 0.0, 0.3333, 0.4148], ["C", 1.0, 0.5, 0.4017], ["C", 0.1667, 0.8333, 0.4017], ["C", 0.0, 0.0, 0.4017], ["C", 0.1667, 0.3333, 0.4017], ["C", 0.3333, 0.6667, 0.4017], ["C", 0.3333, 0.1667, 0.4017], ["C", 0.5, 0.5, 0.4017], ["C", 0.6667, 0.8333, 0.4017], ["C", 0.5, 1.0, 0.4017], ["C", 0.6667, 0.3333, 0.4017], ["C", 0.8333, 0.6667, 0.4017], ["C", 0.8333, 0.1667, 0.4017], ["Si", 1.0, 0.5, 0.3622], ["Si", 0.1667, 0.8333, 0.3622], ["Si", 0.0, 0.0, 0.3622], ["Si", 0.1667, 0.3333, 0.3622], ["Si", 0.3333, 0.6667, 0.3622], ["Si", 0.3333, 0.1667, 0.3622], ["Si", 0.5, 0.5, 0.3622], ["Si", 0.6667, 0.8333, 0.3622], ["Si", 0.5, 1.0, 0.3622], ["Si", 0.6667, 0.3333, 0.3622], ["Si", 0.8333, 0.6667, 0.3622], ["Si", 0.8333, 0.1667, 0.3622], ["C", 0.1667, 0.6667, 0.349], ["C", 0.3333, 0.0, 0.349], ["C", 0.1667, 0.1667, 0.349], ["C", 0.3333, 0.5, 0.349], ["C", 0.5, 0.8333, 0.349], ["C", 0.5, 0.3333, 0.349], ["C", 0.6667, 0.6667, 0.349], ["C", 0.8333, 0.0, 0.349], ["C", 0.6667, 0.1667, 0.349], ["C", 0.8333, 0.5, 0.349], ["C", 0.0, 0.8333, 0.349], ["C", 0.0, 0.3333, 0.349], ["H", 0.1667, 0.6667, 0.3266], ["H", 0.3333, 0.0, 0.3266], ["H", 0.1667, 0.1667, 0.3266], ["H", 0.3333, 0.5, 0.3266], ["H", 0.5, 0.8333, 0.3266], ["H", 0.5, 0.3333, 0.3266], ["H", 0.6667, 0.6667, 0.3266], ["H", 0.8333, 0.0, 0.3266], ["H", 0.6667, 0.1667, 0.3266], ["H", 0.8333, 0.5, 0.3266], ["H", 0.0, 0.8333, 0.3266], ["H", 0.0, 0.3333, 0.3266], ["Si", 0.0011, 0.4922, 0.9987], ["Si", 0.165, 0.8287, 0.9999], ["Si", 0.9934, 0.9981, 0.996], ["Si", 0.1681, 0.3327, 0.999], ["Si", 0.3344, 0.6669, 0.0115], ["Si", 0.3313, 0.1643, 0.9987], ["Si", 0.5046, 0.5068, 0.9997], ["Si", 0.6625, 0.8326, 0.0011], ["Si", 0.4909, 0.993, 0.9997], ["Si", 0.6645, 0.3335, 0.9981], ["Si", 0.8337, 0.6642, 0.9995], ["Si", 0.826, 0.1622, 0.9985], ["C", 0.1644, 0.663, 0.014], ["C", 0.3291, 0.9976, 0.013], ["C", 0.1645, 0.1645, 0.0114], ["C", 0.3336, 0.4987, 0.0137], ["C", 0.4991, 0.8345, 0.0153], ["C", 0.4984, 0.3344, 0.0118], ["C", 0.669, 0.668, 0.0135], ["C", 0.8306, 0.9985, 0.0127], ["C", 0.6597, 0.1641, 0.0122], ["C", 0.8341, 0.4969, 0.0121], ["C", 0.9996, 0.8329, 0.0118], ["C", 0.999, 0.3278, 0.0126], ["Si", 0.1649, 0.6659, 0.0539], ["Si", 0.3325, 0.0005, 0.0523], ["Si", 0.1649, 0.1652, 0.0515], ["Si", 0.3331, 0.4982, 0.0538], ["Si", 0.5012, 0.8352, 0.0544], ["Si", 0.5003, 0.3334, 0.0518], ["Si", 0.6682, 0.6669, 0.0525], ["Si", 0.834, 1.0, 0.0519], ["Si", 0.6651, 0.1666, 0.0518], ["Si", 0.8331, 0.4985, 0.0518], ["Si", 0.9999, 0.8345, 0.0516], ["Si", 0.999, 0.3312, 0.0519], ["C", 0.1667, 0.5, 0.0657], ["C", 0.3333, 0.8333, 0.0657], ["C", 0.1667, 1.0, 0.0657], ["C", 0.3333, 0.3333, 0.0657], ["C", 0.5, 0.6667, 0.0657], ["C", 0.5, 0.1667, 0.0657], ["C", 0.6667, 0.5, 0.0657], ["C", 0.8333, 0.8333, 0.0657], ["C", 0.6667, 1.0, 0.0657], ["C", 0.8333, 0.3333, 0.0657], ["C", 0.0, 0.6667, 0.0657], ["C", 0.0, 0.1667, 0.0657], ["Si", 0.1667, 0.5, 0.1052], ["Si", 0.3333, 0.8333, 0.1052], ["Si", 0.1667, 1.0, 0.1052], ["Si", 0.3333, 0.3333, 0.1052], ["Si", 0.5, 0.6667, 0.1052], ["Si", 0.5, 0.1667, 0.1052], ["Si", 0.6667, 0.5, 0.1052], ["Si", 0.8333, 0.8333, 0.1052], ["Si", 0.6667, 1.0, 0.1052], ["Si", 0.8333, 0.3333, 0.1052], ["Si", 0.0, 0.6667, 0.1052], ["Si", 0.0, 0.1667, 0.1052], ["C", 0.1667, 0.6667, 0.1184], ["C", 0.3333, 0.0, 0.1184], ["C", 0.1667, 0.1667, 0.1184], ["C", 0.3333, 0.5, 0.1184], ["C", 0.5, 0.8333, 0.1184], ["C", 0.5, 0.3333, 0.1184], ["C", 0.6667, 0.6667, 0.1184], ["C", 0.8333, 0.0, 0.1184], ["C", 0.6667, 0.1667, 0.1184], ["C", 0.8333, 0.5, 0.1184], ["C", 0.0, 0.8333, 0.1184], ["C", 0.0, 0.3333, 0.1184], ["Si", 0.1667, 0.6667, 0.1578], ["Si", 0.3333, 0.0, 0.1578], ["Si", 0.1667, 0.1667, 0.1578], ["Si", 0.3333, 0.5, 0.1578], ["Si", 0.5, 0.8333, 0.1578], ["Si", 0.5, 0.3333, 0.1578], ["Si", 0.6667, 0.6667, 0.1578], ["Si", 0.8333, 0.0, 0.1578], ["Si", 0.6667, 0.1667, 0.1578], ["Si", 0.8333, 0.5, 0.1578], ["Si", 0.0, 0.8333, 0.1578], ["Si", 0.0, 0.3333, 0.1578], ["C", 1.0, 0.5, 0.1709], ["C", 0.1667, 0.8333, 0.1709], ["C", 0.0, 0.0, 0.1709], ["C", 0.1667, 0.3333, 0.1709], ["C", 0.3333, 0.6667, 0.1709], ["C", 0.3333, 0.1667, 0.1709], ["C", 0.5, 0.5, 0.1709], ["C", 0.6667, 0.8333, 0.1709], ["C", 0.5, 1.0, 0.1709], ["C", 0.6667, 0.3333, 0.1709], ["C", 0.8333, 0.6667, 0.1709], ["C", 0.8333, 0.1667, 0.1709], ["Si", 1.0, 0.5, 0.2104], ["Si", 0.1667, 0.8333, 0.2104], ["Si", 0.0, 0.0, 0.2104], ["Si", 0.1667, 0.3333, 0.2104], ["Si", 0.3333, 0.6667, 0.2104], ["Si", 0.3333, 0.1667, 0.2104], ["Si", 0.5, 0.5, 0.2104], ["Si", 0.6667, 0.8333, 0.2104], ["Si", 0.5, 1.0, 0.2104], ["Si", 0.6667, 0.3333, 0.2104], ["Si", 0.8333, 0.6667, 0.2104], ["Si", 0.8333, 0.1667, 0.2104], ["C", 0.1667, 0.6667, 0.2236], ["C", 0.3333, 0.0, 0.2236], ["C", 0.1667, 0.1667, 0.2236], ["C", 0.3333, 0.5, 0.2236], ["C", 0.5, 0.8333, 0.2236], ["C", 0.5, 0.3333, 0.2236], ["C", 0.6667, 0.6667, 0.2236], ["C", 0.8333, 0.0, 0.2236], ["C", 0.6667, 0.1667, 0.2236], ["C", 0.8333, 0.5, 0.2236], ["C", 0.0, 0.8333, 0.2236], ["C", 0.0, 0.3333, 0.2236], ["H", 0.1667, 0.6667, 0.246], ["H", 0.3333, 0.0, 0.246], ["H", 0.1667, 0.1667, 0.246], ["H", 0.3333, 0.5, 0.246], ["H", 0.5, 0.8333, 0.246], ["H", 0.5, 0.3333, 0.246], ["H", 0.6667, 0.6667, 0.246], ["H", 0.8333, 0.0, 0.246], ["H", 0.6667, 0.1667, 0.246], ["H", 0.8333, 0.5, 0.246], ["H", 0.0, 0.8333, 0.246], ["H", 0.0, 0.3333, 0.246], ["O", 0.6655, 0.0472, 0.7836], ["O", 0.3114, 0.713, 0.8528], ["O", 0.1752, 0.8484, 0.6077], ["La", 0.3263, 0.1613, 0.8682], ["N", 0.3553, 0.4639, 0.677], ["O", 0.842, 0.2966, 0.9055], ["O", 0.9472, 0.7516, 0.9077], ["La", 0.4544, 0.1159, 0.6368], ["O", 0.3216, 0.1709, 0.6075], ["La", 0.4497, 0.4172, 0.7153], ["N", 0.4373, 0.5861, 0.9016], ["O", 0.4687, 0.9634, 0.9661], ["La", 0.9282, 0.204, 0.7906], ["La", 0.5419, 0.64, 0.6378], ["O", 0.4479, 0.6822, 0.7831], ["O", 0.4585, 0.999, 0.7185], ["N", 0.2893, 0.9451, 0.893], ["O", 0.1697, 0.804, 0.9662], ["N", 0.9818, 0.9957, 0.9599], ["O", 0.7326, 0.9544, 0.9049], ["O", 0.0312, 0.5217, 0.6063], ["N", 0.1543, 0.0055, 0.6712], ["O", 0.8389, 0.2019, 0.6065], ["La", 0.834, 0.4196, 0.6337], ["La", 0.1605, 0.9586, 0.9349], ["La", 0.5045, 0.7921, 0.7039], ["O", 0.8303, 0.6579, 0.9654], ["O", 0.6077, 0.6485, 0.7245], ["O", 0.1969, 0.356, 0.9647], ["O", 0.6313, 0.8265, 0.9681], ["N", 0.0333, 0.4986, 0.9638], ["La", 0.7412, 0.0276, 0.6386], ["La", 0.1032, 0.4607, 0.6962], ["N", 0.062, 0.6252, 0.6713], ["O", 0.3255, 0.8956, 0.7829], ["O", 0.6765, 0.8362, 0.6068], ["La", 0.262, 0.6287, 0.9485], ["La", 0.4627, 0.8521, 0.8907], ["La", 0.1343, 0.954, 0.7837], ["La", 0.6003, 0.5598, 0.8711], ["O", 0.9988, 0.0222, 0.6087], ["La", 0.4042, 0.4403, 0.7946], ["O", 0.3937, 0.4181, 0.842], ["N", 0.553, 0.3317, 0.889], ["La", 0.7188, 0.2, 0.7073], ["O", 0.9238, 0.2349, 0.8362], ["N", 0.2029, 0.2323, 0.8986], ["O", 0.3701, 0.6574, 0.6048], ["La", 0.4822, 0.8642, 0.8188], ["O", 0.9982, 0.6687, 0.78], ["N", 0.8114, 0.1624, 0.9635], ["O", 0.3325, 0.1585, 0.9643], ["O", 0.2656, 0.6635, 0.7237], ["La", 0.1957, 0.8542, 0.7017], ["O", 0.8197, 0.6398, 0.6091], ["La", 0.8491, 0.6962, 0.8167], ["O", 0.4734, 0.826, 0.6592], ["La", 0.1018, 0.7473, 0.8715], ["La", 0.1903, 0.2432, 0.6426], ["O", 0.1431, 0.593, 0.9069], ["O", 0.6819, 0.5921, 0.7797], ["O", 0.7323, 0.9778, 0.7227], ["O", 0.6623, 0.3388, 0.9633], ["O", 0.9828, 0.2041, 0.6772], ["La", 0.2384, 0.706, 0.633], ["La", 0.8346, 0.575, 0.7425], ["La", 0.9963, 0.2132, 0.9349], ["N", 0.6812, 0.2087, 0.6621], ["La", 0.8897, 0.5235, 0.9331], ["La", 0.9415, 0.9892, 0.7004], ["La", 0.7404, 0.2941, 0.8645], ["La", 0.4127, 0.3603, 0.9329], ["O", 0.6351, 0.3079, 0.6064], ["O", 0.1727, 0.3993, 0.7818], ["O", 0.5046, 0.5294, 0.9662], ["La", 0.761, 0.7967, 0.9368], ["O", 0.0135, 0.841, 0.7301], ["O", 0.4926, 0.4807, 0.6062], ["O", 0.7918, 0.8518, 0.6648], ["O", 0.9208, 0.9824, 0.7837], ["O", 0.3438, 0.1951, 0.7764], ["La", 0.229, 0.4605, 0.8754], ["La", 0.8225, 0.0081, 0.861], ["O", 0.6983, 0.7824, 0.8377], ["O", 0.935, 0.4181, 0.7334], ["La", 0.5015, 0.1102, 0.7617], ["O", 0.823, 0.5421, 0.851], ["La", 0.6313, 0.1375, 0.9374], ["O", 0.6195, 0.3414, 0.7285], ["O", 0.1653, 0.3449, 0.6061], ["La", 0.9798, 0.8397, 0.6361], ["O", 0.083, 0.8937, 0.8308], ["La", 0.6875, 0.8229, 0.7646], ["N", 0.6056, 0.0186, 0.856], ["O", 0.5066, 0.9894, 0.6069], ["La", 0.1988, 0.6265, 0.7698]]}, "definitions": "The barrier for holes is the channel's valence edge less the insulator's, and that for electrons is the insulator's conduction edge less the channel's. By our own rule, the glass's valence edge passes over one filled level for every 20 anions, which in oxides usually puts it 0.2 to 0.7 eV under the highest, and with nitrogen can put it further. Its conduction edge passes over up to as many empty levels that are spread over fewer than ten atoms.", "run_times": ["r²SCAN and HSE06 on the channel's crystal (8 atoms): 8 s on 16 vCPUs (Intel Xeon).", "melt, quench and vibrations of the glass with PET-MAD, 6 runs (92 atoms): 1,346 to 2,414 s each on 4 vCPUs (AMD EPYC).", "r²SCAN relaxation of the glass in the DFT code, 6 runs (92 atoms): 142 to 926 s each on 16 vCPUs (AMD EPYC, Intel Xeon).", "levels of the glass in the DFT code, once with HSE06 and twice with dielectric-dependent PBE0, 6 runs (92 atoms): 283 to 610 s each on 16 vCPUs (AMD EPYC, Intel Xeon).", "melt and quench of the insulator on the channel with PET-MAD, 10 runs (264 atoms): 1,027 to 1,614 s each on 16 vCPUs (AMD EPYC).", "r²SCAN relaxation of the stack in the DFT code, 10 runs (360 atoms): 288 to 1,242 s each on 16 vCPUs (AMD EPYC, Intel Xeon)."]}